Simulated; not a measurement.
{"property": "capture of carriers at a defect's level", "host": "polar orthorhombic HfO₂", "formula": "HfO2", "space_group": "Pca2_1", "defect": "Zr on a site of Hf", "symbol": "Zr_Hf", "level": "(0/-1)", "series": ["Capture at the levels of Zr_Hf in polar orthorhombic HfO₂", "Capture at the (0/-1) level of Zr_Hf in polar orthorhombic HfO₂, alone and with a neighbouring defect", "Capture at the (0/-1) level of defects on a site of Hf in polar orthorhombic HfO₂", "Capture at the (0/-1) level of Zr on a cation's site, in several hosts"], "method": "Every value is calculated by DFT, and not measured, in our plane-wave PAW DFT code. Each is under its method's name: the screened hybrid HSE06; DD-r²SCAN, which is r²SCAN with a share of 1/ε∞ = 0.212 of unscreened exact exchange; the middle-range hybrid HISS; or plain r²SCAN, whose gap is too narrow. The cell has 144 sites, on r²SCAN's lattice, with one mean-value k-point and smooth cutoffs centred on 510 eV (HSE06 and HISS) and 540 eV (DD-r²SCAN and r²SCAN). Each charge's start came from a search of many sites, shapes and spins in r²SCAN and HSE06, on an earlier build. HSE06 relaxed those starts. To find two states that a downhill path joins, one charge's structure is then given the other charge and relaxed. Each method relaxed both states at those spins, and followed each along the line through the minima, with closed shells kept unpolarised. Lower electronic states were searched for at both minima's structures, and not at the other points. The points take a looser SCF tolerance than the default, which moved a test's energy by under 0.2 meV. Where the carrier leaves its orbital on the defect, the difference of the two curves is extended as a straight line. Levels have Kumagai and Oba's correction (Phys. Rev. B 89, 195205), and count from that method's own band edges. The ions beyond the cell are added, as a second vibration that a point charge displaces, to the relaxation energies, Huang–Rhys factors, light, barriers and cross-sections. Cross-sections follow Alkauskas, Yan and Van de Walle (Phys. Rev. B 90, 075202), on each method's anharmonic curves. All take HSE06's electron–phonon coupling with the bands within 26 meV of the edge, uncorrected for the cell's charge, and a point charge's Sommerfeld factor at HSE06's harmonic mean mass. That analysis is by our own code. There is no spin–orbit coupling, dispersion term, vibrational entropy or narrowing of the gap by vibrations.", "lab_check": {"result": "This kind missed most of the marks that were set before it was compared with measurements. Only its levels passed. The figures are HSE06's, mostly for Si, Ge and GaN, and no gate oxide or silicon nitride was checked.", "levels": "Passed in HSE06 and DD-r²SCAN, and missed in the other two. 55 of 57 were found, and missed by 0.13 eV on average (10% of the gap), and by up to 0.67. DD-r²SCAN's missed by 0.13, HISS's by 0.18 and r²SCAN's by 0.28. Differences within a host missed by 0.14 eV, which is 90% of their mean size, though those over 0.2 eV had the right sign in 93% of pairs. The only three in oxides (Ga₂O₃ and ZnO) were all about 0.4 eV too shallow (34 to 71% of their depth). HSE06's gaps of GaN and AlN are 8% too narrow, and the other hybrids' 5 to 16% too wide. Oxides' gaps may be further off.", "relaxation_energies": "Missed. 20 were too large by 0.17 eV on average (53% of the measured mean), as an offset and not a factor, and the other hybrids' were larger still. In GaN about 0.07 eV of that comes from how the measured ones are defined. Changes within a host were good to 28%, and those over 0.1 eV had the right sign in 96% of pairs. Ten phonon energies were 37% too low, largely as they leave out the ions beyond the cell.", "light": "Missed. All 16 energies were too low, by 0.45 eV on average (17%; DD-r²SCAN's missed by 12% and HISS's by 11%) and by up to 1.3 in ZnO, though changes over 0.2 eV within a host all had the right sign. Ten widths in GaN were within 11% on average, but their order was unreliable.", "cross_sections": "Missed badly. 30 of 44 got a value. The 16 that release under three times their relaxation energy were off by a median factor of 10, and by up to 10⁵. The other 14 were off by a median factor of about 6,000, and by up to 10¹⁰ or more, nearly all too low, as were all 7 at attractive centres.", "barriers": "Missed. The cross-sections' own had a value for only 11, which missed by 0.02 eV on average, or as much as their size. Of the 16 classical barriers on the curves, 8 were under 0.1 eV, and the rest were 0.12 to 2.3 eV. So a high barrier or a small cross-section here doesn't show that the real capture is slow."}, "known_error": "A random sample, of 69 levels of 25 defects, was repeated in HSE06 in a cell about twice as large, at one k-point. In gaps over 2 eV the levels moved by 0.3% of the gap on average, the relaxation energies by 1.5% of their mean and the barriers by 5% of theirs. In narrower gaps those were 1.3%, 7% and 27%, the last mostly in a few cases. Cross-sections typically moved under twofold, but at worst by over 10⁵ (in Ge). By the later, fuller set of those repeats, about one in nine distances between the minima, and one in seven Huang–Rhys factors, moved by 10% or more. Searching 26 crossings in all coordinates changed their barriers by about 20% of their mean, and lowered 5 by over 0.1 eV. In a small cell, VASP's HSE06 repeated 172 sums of the two relaxation energies to 0.3% of their mean in the wider gaps, and to 0.5% in the narrower. In one more it ended in another electronic state, and was 55% higher. A barrier that rests on an extended curve is rough. Searching 61 defects again, with three times the random moves, found a lower state at 7 of their 183 stable charges (4%).", "definitions": "Q is the mass-weighted distance along the straight line from the higher charge's minimum (x = 0) to the lower's (x = 1). A charge's relaxation energy is its energy at the other's structure above its own minimum. Its phonon energy is from the cell's curvature along Q about that minimum, and its Huang–Rhys factor counts the phonons in its relaxation. A barrier on the curves is the least classical energy at which the two states meet, with the carrier at its band's edge. Tunnelling or a crossing off the line can make a real activation energy far lower, and a repulsive centre's field adds to it. Marcus's is (released − λ)²/4λ, for the mean relaxation energy λ, where the two are within twofold. A capture is inverted if it releases more than the final charge's relaxation energy. Light's energies are vertical ones, between the level and that band's edge. They're given where they lie in the gap and both charges keep the carrier on the defect, and don't show that it glows. A width is at half height, for a Gaussian. It takes one vibration along the line for all those in the cell, and so is narrower than they would give wherever soft and stiff ones both take part. A cross-section is for direct capture by many phonons alone, into one final structure, and is the coefficient over √(3kT/m), with the density-of-states mass. It leaves out capture through excited or hydrogen-like states, other vibrations, Auger capture and light, so a real one can be far larger. The carrier is taken to be in its band, though many oxides trap holes by themselves. A host's atom between the sites, with an empty site beside it, has sometimes just swung aside by about 1 Å, with its bonds whole. A small v is a vacancy.", "notes_with_values_in_HSE06_unless_they_name_another_method": ["Some of these results are doubtful; see the notes after them."], "band_gap_eV": {"HSE06": 6.09, "DD-r²SCAN": 6.88, "HISS": 6.97, "r²SCAN": 4.94}, "level_above_valence_band_eV": {"HSE06": 5.68, "DD-r²SCAN": 6.11, "HISS": 6.37, "r²SCAN": 4.81}, "distance_between_the_minima_u½Å": {"HSE06": 2.04, "DD-r²SCAN": 1.89, "HISS": 1.56, "r²SCAN": 1.98}, "longest_move_of_an_atom_Å": {"HSE06": 0.19, "DD-r²SCAN": 0.18, "HISS": 0.15, "r²SCAN": 0.18}, "part_of_each_relaxation_energy_from_ions_beyond_the_cell_eV": 0.29, "states": [{"charge": 0, "net_spin_μB": 0, "structure_in_HSE06": "One Zr lies on a 7-fold site of Hf, with 7 O at 2.03 to 2.26 Å.", "relaxation_energy_eV": {"HSE06": 0.99, "DD-r²SCAN": 1.02, "HISS": 1.0, "r²SCAN": 0.89}, "phonon_energy_meV": {"HSE06": 38, "DD-r²SCAN": 41, "HISS": 50, "r²SCAN": 36}, "Huang_Rhys_factor": {"HSE06": 22.0, "DD-r²SCAN": 21.0, "HISS": 18.0, "r²SCAN": 20.0}}, {"charge": -1, "net_spin_μB": 1, "structure_in_HSE06": "One Zr lies on a 7-fold site of Hf, with 7 O at 2.10 to 2.29 Å.", "relaxation_is_a_rough_one_from_an_extended_curve_in": "HSE06, DD-r²SCAN, HISS and r²SCAN", "relaxation_energy_eV": {"HSE06": 0.75, "DD-r²SCAN": 0.82, "HISS": 0.89, "r²SCAN": 0.64}, "phonon_energy_meV": {"HSE06": 33, "DD-r²SCAN": 38, "HISS": 47, "r²SCAN": 29}, "Huang_Rhys_factor": {"HSE06": 17.0, "DD-r²SCAN": 18.0, "HISS": 16.0, "r²SCAN": 16.0}}], "electron_capture": {"reaction": "Zr_Hf(0) + e⁻ → Zr_Hf(-1)", "centre": "neutral", "energy_released_eV": {"HSE06": 0.41, "DD-r²SCAN": 0.77, "HISS": 0.6, "r²SCAN": 0.13}, "barrier_rests_on_an_extended_curve_in": "HSE06, DD-r²SCAN, HISS and r²SCAN", "barrier_on_the_curves_eV": {"HSE06": 0.05, "DD-r²SCAN": 0.0, "HISS": 0.03}, "Marcus's_barrier_eV": {"HSE06": 0.06, "DD-r²SCAN": 0.01, "HISS": 0.03, "r²SCAN": 0.13}, "absorbed_light_that_frees_the_carrier_eV": {"HSE06": 1.41, "DD-r²SCAN": 1.78, "HISS": 1.6, "r²SCAN": 1.01}, "direct_multiphonon_cross_section_at_300_K_cm²": {"HSE06": 4.4e-15, "DD-r²SCAN": 1.6e-14, "HISS": 4.1e-15, "r²SCAN": 2.9e-16}, "its_range_among_the_hybrids_in_decades": 0.6, "in_HSE06": {"coupling_eV_per_u½Å": 0.038, "coupling_taken_at": "Zr_Hf(-1)", "Sommerfeld_factor_at_300_K": 1.0, "coefficient_at_300_K_cm³_per_s": 3.7e-08, "cross_section_cm²": {"150 K": 5.2e-15, "450 K": 4.1e-15}, "its_activation_energy_near_300_K_eV": 0.0}}, "hole_capture": {"reaction": "Zr_Hf(-1) + h⁺ → Zr_Hf(0)", "centre": "attractive", "energy_released_eV": {"HSE06": 5.68, "DD-r²SCAN": 6.11, "HISS": 6.37, "r²SCAN": 4.81}, "barrier_on_the_curves_eV": {"HSE06": "over 2.5", "DD-r²SCAN": "over 2.5", "HISS": "over 2.5", "r²SCAN": "over 2.5"}, "Marcus's_barrier_eV": {"HSE06": "over 2.5", "DD-r²SCAN": "over 2.5", "HISS": "over 2.5", "r²SCAN": "over 2.5"}, "emitted_light_eV": {"HSE06": 4.68, "DD-r²SCAN": 5.09, "HISS": 5.37, "r²SCAN": 3.92}, "its_width_at_0_K_eV": {"HSE06": 0.54, "DD-r²SCAN": 0.56, "HISS": 0.57, "r²SCAN": 0.53}, "doubts_on_the_cross_section": "In HSE06 the capture releases over three times its relaxation energy, where one vibration gives far too little, and other routes usually take over. An attractive centre often captures much faster through its hydrogen-like states.", "direct_multiphonon_cross_section_at_300_K_cm²": {"HSE06": "under 1e-24", "DD-r²SCAN": "under 1e-24", "HISS": "under 1e-24", "r²SCAN": "under 1e-24"}, "in_HSE06": {"coupling_eV_per_u½Å": 0.0075, "coupling_taken_at": "Zr_Hf(-1)", "Sommerfeld_factor_at_300_K": 10.0}}, "agreement_between_methods": {"the_level_lies": {"in the gap's upper half": "HSE06, DD-r²SCAN, HISS and r²SCAN"}, "the_lower_barrier_on_the_curves_is": {"the electron's": "HSE06, DD-r²SCAN, HISS and r²SCAN"}, "the_electron's_capture_is": {"not inverted": "HSE06, DD-r²SCAN, HISS and r²SCAN"}, "the_hole's_capture_is": {"inverted": "HSE06, DD-r²SCAN, HISS and r²SCAN"}, "range_of_λ_among_the_hybrids_as_percent_of_its_mean": 8}, "atoms_in_HSE06": {"orbital_that_takes_the_carrier": "By Löwdin's projections at x = 0.5 and one k-point, which can make like atoms differ, it has 52% on Zr1 (mostly d) and 9% on Hf1 (mostly d), and 6% on the half of the atoms that is furthest from the defect.", "bonds_and_near_distances_that_change_most_Å_from_0_to_-1": ["Hf2–O3 2.249 → 2.117", "Zr1–O4 2.143 → 2.225", "Hf1–O10 2.251 → 2.330", "O3–Zr1 2.142 → 2.218", "O1–Zr1 2.032 → 2.095", "Hf1–O5 2.130 → 2.069"], "columns": "atom | place at x = 0, in Å from the defect's middle | move to x = 1, in Å | moments at x = 0 and 1, in μB | Bader charges likewise", "nearest_atoms": ["Zr1 | 0.00 0.00 0.00 | 0.03 -0.03 -0.05 | 0.00 0.49 | 2.74 2.38", "O1 | -0.87 1.69 -0.72 | -0.02 0.03 -0.01 | 0.00 0.02 | -1.37 -1.39", "O2 | -1.38 -1.00 1.27 | -0.04 -0.01 0.00 | 0.00 0.01 | -1.39 -1.40", "O3 | 1.05 -1.37 -1.27 | 0.10 -0.16 0.03 | 0.00 0.04 | -1.39 -1.43", "O4 | 0.54 0.99 1.82 | 0.03 0.03 0.02 | 0.00 0.01 | -1.38 -1.38", "O5 | 1.76 0.99 -0.72 | 0.04 0.00 0.00 | 0.00 0.02 | -1.38 -1.39", "O6 | 1.25 -1.37 1.27 | 0.00 -0.01 0.02 | 0.00 0.01 | -1.39 -1.39", "O7 | -1.58 -0.99 -1.27 | -0.03 -0.05 -0.02 | 0.00 0.02 | -1.39 -1.40", "Hf1 | 2.29 0.00 -2.53 | -0.07 0.01 0.05 | 0.00 0.12 | 2.78 2.71", "O8 | 0.54 0.99 -3.25 | 0.04 0.09 -0.12 | 0.00 0.03 | -1.38 -1.40", "Hf2 | 2.63 -2.35 0.00 | 0.01 -0.01 0.00 | 0.00 0.02 | 2.78 2.77", "Hf3 | -2.62 2.68 0.00 | 0.02 -0.01 -0.01 | 0.00 0.01 | 2.78 2.77", "O9 | 1.75 -4.04 -0.72 | 0.03 -0.06 0.05 | 0.00 0.00 | -1.38 -1.38", "O10 | 3.87 -0.99 -3.80 | -0.01 -0.01 -0.01 | 0.00 0.00 | -1.40 -1.40"]}, "curves_in_HSE06": {"columns": "x | Q in u½Å | the cell's energy in eV above its own minimum, of Zr_Hf(0) | of Zr_Hf(-1). Brackets mark a point that the curve leaves out, as one charge's electrons are changing their state there or before it, and a dash one that wasn't obtained.", "points": ["-1.88 | -3.85 | 2.607 | –", "-1.39 | -2.84 | 1.405 | –", "-0.92 | -1.87 | 0.604 | –", "-0.45 | -0.91 | 0.141 | (0.600)", "0.00 | 0.00 | 0.000 | (0.402)", "0.25 | 0.51 | 0.044 | 0.262", "0.50 | 1.02 | 0.176 | 0.127", "0.75 | 1.53 | 0.395 | 0.034", "1.00 | 2.04 | 0.701 | 0.000", "1.52 | 3.10 | 1.609 | 0.159", "1.99 | 4.07 | 2.782 | 0.615", "2.48 | 5.07 | 4.303 | 1.411", "2.98 | 6.09 | 6.222 | 2.609"]}, "host_crystal": {"primitive_cell_Å": ["0.0000 5.0301 0.0000", "0.0000 0.0000 5.0588", "5.2461 0.0000 0.0000"], "supercell_matrix": [[-2, 1, -1], [1, -2, -1], [-1, -2, 1]], "nearest_image_Å": 12.4, "means_over_directions_in_r²SCAN": {"optical_permittivity": 4.71, "static_permittivity": 21.6, "mean_longitudinal_optical_phonon_meV": 81}, "masses_of_one_band_and_valley_in_HSE06": {"electron": {"density_of_states": 1.9, "harmonic_mean": 1.8}, "hole": {"density_of_states": 3.5, "harmonic_mean": 1.9}}}, "notes_on_the_results": {"notes_with_values_in_HSE06_unless_they_name_another_method": ["With no defect, this host traps electrons in HSE06, and this level is little deeper than that, if at all. "]}, "run_times": ["HSE06 relaxation and search for lower electronic states in our DFT code, 3 runs (144 atoms): 30 to 36 s each on one H100.", "HSE06 in our DFT code: both charges' relaxations, the points of both curves, and the searches for lower electronic states (144 atoms): 239 s on one H100.", "HSE06 relaxation of the perfect supercell, and band edges in the primitive cell, in our DFT code (144 atoms): 20 s on one H200.", "HSE06 electron–phonon couplings with the band edges in our DFT code (144 atoms): 200 s on one H100.", "DD-r²SCAN in our DFT code: both charges' relaxations, the points of both curves, and the searches for lower electronic states (144 atoms): 301 s on one H100.", "DD-r²SCAN relaxation of the perfect supercell, and band edges in the primitive cell, in our DFT code (144 atoms): 23 s on one H200.", "HISS in our DFT code: both charges' relaxations, the points of both curves, and the searches for lower electronic states (144 atoms): 398 s on one H100.", "HISS relaxation of the perfect supercell, and band edges in the primitive cell, in our DFT code (144 atoms): 46 s on one H200.", "r²SCAN in our DFT code: both charges' relaxations, the points of both curves, and the searches for lower electronic states (144 atoms): 1,065 s on 32 vCPUs (AMD EPYC 9755).", "r²SCAN relaxation of the perfect supercell, and band edges in the primitive cell, in our DFT code (144 atoms): 34 s on 32 vCPUs (AMD EPYC)."]}